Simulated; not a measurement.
{"formula": "Hf6Os7Al16", "space_group": "Fm-3m", "property": "electric field gradients and quadrupole couplings", "method": {"name": "r²SCAN", "program": "dft", "known_error": "These runs use's own PAW data, which differ from the ground state's."}, "notes": ["The gradients are for atoms at rest. Vzz is the tensor's principal value of largest size. A coupling is the size of eQVzz/h, for the isotope's tabulated quadrupole moment Q (Stone, IAEA, INDC(NDS)-0833, 2021). A site's number counts its element's sites in the structure's order.", "Spin–orbit coupling is left out, which can move the gradients at and beside Hf and Os. In our tests it moved some heavy elements' by next to nothing, and Bi's in Bi₂Se₃ by over half."], "caution": "Some of these results are doubtful; see the notes after them.", "values": {"sites": {"Hf": {"Vzz_1e21_V_per_m2": 24.0, "asymmetry": 0.0, "isotope": "177Hf", "quadrupole_coupling_size_MHz": 1956, "highest_NQR_line_MHz": 419}, "Os1": {"Vzz_1e21_V_per_m2": 0.0}, "Os2": {"Vzz_1e21_V_per_m2": 4.16, "asymmetry": 0.27, "Vzz_axis": "along ⟨110⟩", "isotope": "189Os", "quadrupole_coupling_size_MHz": 86.6, "highest_NQR_line_MHz": 43.8}, "Al1": {"Vzz_1e21_V_per_m2": 0.08, "asymmetry": 0.0, "isotope": "27Al", "quadrupole_coupling_size_MHz": 0.272, "highest_NQR_line_MHz": 0.082}, "Al2": {"Vzz_1e21_V_per_m2": 3.31, "asymmetry": 0.0, "isotope": "27Al", "quadrupole_coupling_size_MHz": 11.7, "highest_NQR_line_MHz": 3.52}}}, "structure": {"cell": {"a": 12.261}, "sites": [["Hf", "24e", 0.2925, 0, 0], ["Os", "4a", 0, 0, 0], ["Os", "24d", 0, 0.25, 0.25], ["Al", "32f", 0.1197, 0.1197, 0.1197], ["Al", "32f", 0.3358, 0.3358, 0.3358]], "relaxed_in": "r²SCAN", "starting_structure": "a calculated one from the Materials Project"}, "ground_state": {"method": "r²SCAN", "program": "dft", "energy_above_hull_meV_per_atom": 45, "magnetic_order": "none"}, "notes_on_the_results": {"notes": ["At Os2, a coarser mesh of k-points changes the gradient by 15%.", "By Löwdin's projections in the DFT code, Os2's d orbitals hold 7.30 electrons, and dxy + dx²−y² − (dxz + dyz)/2 − dz² is +0.06, with z along the axis of Vzz. These counts move charge from anions to cations, so they compare only between sites with like neighbours, and to about 0.03 electron. A positive imbalance makes Vzz more positive, but uneven p orbitals, which aren't counted, often outweigh it.", "At Hf, Al1 and Al2, a coarser mesh of k-points may change the gradient by up to a quarter, or by 0.04 × 10²¹ V/m² where it is small.", "We haven't compared a gradient at Os2 with measurement, so the known error doesn't cover it."]}, "run_times": {"this_property": ["r²SCAN single point with electric field gradients (29 atoms, 6×6×6 k-mesh): 1.8 min on 4 vCPUs (Intel Xeon).", "r²SCAN single point with electric field gradients on a coarser k-mesh as a check (29 atoms, 5×5×5 k-mesh): 22 s on 4 vCPUs (Intel Xeon).", "r²SCAN single point (29 atoms, 6×6×6 k-mesh): 17 s on 16 vCPUs (AMD EPYC).", "Together these used 13 vCPU-minutes."]}}